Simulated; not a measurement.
{"formula": "CaPdGa11", "space_group": "C2/m", "property": "optical response and colour of a metal", "method": {"name": "r²SCAN", "program": "dft", "known_error": "In our tests on 21 metals, its reflectance near 633 nm missed the measured one by 4 percentage points in the median, but by 19 to 28 in copper, TiN and AuAl₂, and in an earlier test by 38 in VN."}, "notes": ["The spectrum is that of independent particles, without local fields or spin–orbit coupling. The free electrons' damping isn't calculated, but taken as 0.1 eV. The transitions between bands are smeared by 0.1 eV, and their lifetimes, which would smooth peaks and dips, are left out.", "A reflectance is a flat surface's at normal incidence, and the colour is that of its mirror reflection in daylight. They and ε are means over polarisations. The film is free-standing and has that mean ε, and the sunlight is AM1.5G. The sphere is far smaller than the wavelength, and a value for a range is a mean over photon energy.", "The lowest plasmon is taken as the first energy at which ε₁ rises through zero with an ε₂ under 2, or under 5 if that zero is sharp. The strongest peak of energy loss can lie far higher. Over 8 eV ε₁ often grazes zero, so the plasmon can be many eV wide, and another zero could have counted. Its energy hasn't been tested against measurement."], "values": {"unscreened_plasma_energy_of_free_electrons_eV": 5.91, "least_unscreened_plasma_energy_over_polarisations_eV": 5.33, "polarisation_of_plasmon_and_onset": "in the direction in which the crystal conducts best", "lowest_plasmon_eV": 13.49, "interband_onset_eV": null, "reflectance_percent": {"450 nm": 79, "550 nm": 78, "633 nm": 79, "650 nm": 79}, "permittivity_at_633_nm": {"ε1": -30, "ε2": 34}, "interband_ε2": {"0.5 eV": 153, "0.75 eV": 112, "1 eV": 88, "1.25 eV": 71, "1.5 eV": 52, "2 eV": 32, "3 eV": 13, "5 eV": 3.8}, "plasmonic_quality_−ε1/ε2_at_633_nm": 0.89, "colour_CIELAB": {"L*": 91, "a*": 0, "b*": 0, "C*": 0}, "sunlight_absorbed_by_an_opaque_piece_percent": 20, "daylight_through_a_10_nm_film_percent": 11, "width_of_hyperbolic_range_eV": 0.0, "absorption_of_a_small_sphere_in_water_um2_per_um3": {"400 to 700 nm": 6.5, "700 to 1350 nm": 1.8}, "mean_interband_ε2_from_800_to_2500_nm": 91}, "structure": {"cell": {"a": 5.172, "b": 12.174, "c": 8.117, "beta": 111}, "sites": [["Ca", "2a", 0, 0, 0], ["Pd", "2c", 0, 0, 0.5], ["Ga", "2d", 0, 0.5, 0.5], ["Ga", "4e", 0.25, 0.25, 0], ["Ga", "8j", 0.1064, 0.3897, 0.2332], ["Ga", "8j", 0.1622, 0.1766, 0.3646]], "relaxed_in": "r²SCAN", "starting_structure": "a calculated one from the Alexandria database"}, "ground_state": {"method": "r²SCAN", "program": "dft", "energy_above_hull_meV_per_atom": 135, "magnetic_order": "none"}, "notes_on_the_results": {"notes": ["The free electrons' plasma energy is 5.91 eV (6.5 at 18° from c, 5.8 at 39° from a and 5.3 along b). The plasmon is given for light polarised in the direction in which the crystal conducts best. With the transitions between bands, the lowest plasmon lies at 13.49 eV, where that polarisation's ε₁ rises through zero and ε₂, with the free electrons' part, is 0.25.", "For light polarised in the direction in which the crystal conducts best, the ε₂ of the transitions between bands is already over 1 at 0.3 eV, the lowest energy that is looked at, so no onset is given. A clear window, in which it stays under 1 just above the plasmon, is looked for only where the plasmon lies under 5 eV.", "At 633 nm, by axis, ε is −40 + 27i at 6° from c, −30 + 37i nearly perpendicular to the bc plane and −20 + 37i along b. Depending on the polarisation, the reflectance runs from 74 to 85%, a contrast of 11 points.", "The absorption of a small sphere of it in water has no strong, clear peak between 0.5 and 5 eV, but rises to 72 μm² per μm³ by 5 eV. The sphere's plasmon needs ε₁ near −3.5 and a small ε₂."]}, "run_times": {"this_property": ["r²SCAN single point with independent-particle optics (13 atoms, 300 k-points, 168 bands, k·p interpolation between the k-points): 81 s on 16 vCPUs (AMD EPYC)."]}}